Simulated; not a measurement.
{"formula": "Ba3CrO6", "space_group": "Cmc2_1", "property": "vacancy", "of": {"defect": "Cr vacancy", "charge": 0}, "method": {"name": "r²SCAN supercell, relaxed in a fixed cell", "program": "dft", "known_error": "In 25 pure metals the vacancy's energy was 0.3 eV from the measured one on average and up to 1.1 eV off, and five vacancies other than O's in compounds with a gap were 0.2 to 1.1 eV too low; no alloy or metallic compound was checked, and of magnetic compounds only two oxides, whose O vacancies were 0.3 and 0.9 eV too high."}, "notes": ["It is in a supercell of 60 atoms that repeats every 10.3 Å.", "In the compound the chemical potential of Cr is at most its element's, and wherever it is lower, the vacancy costs less by as much.", "Only the neutral defect was calculated, though in a crystal with a gap a charged one may cost less."], "caution": "Some of these results are doubtful; see the notes after them.", "values": {"formation_energy_with_its_atom_put_in_its_element_eV": 10.46, "element_as": "antiferromagnetic bcc Cr (space group Im-3m)", "change_of_net_moment_muB": 0.0}, "structure": {"cell": {"a": 10.083, "b": 12.743, "c": 6.285}, "sites": [["Ba", "4a", 0, 0.0964, 0], ["Ba", "8b", 0.206, 0.4017, 0.0157], ["Cr", "4a", 0, 0.3142, 0.5646], ["O", "4a", 0, 0.3038, 0.3037], ["O", "4a", 0, 0.4385, 0.6426], ["O", "8b", 0.1315, 0.2579, 0.6694], ["O", "8b", 0.1624, 0.0046, 0.2599]], "relaxed_in": "r²SCAN", "starting_structure": "a calculated one from the Alexandria database"}, "ground_state": {"method": "r²SCAN", "program": "dft", "energy_above_hull_meV_per_atom": 18, "magnetic_order": "none"}, "notes_on_the_results": {"notes": ["With no atom moved, it would take 18.55 eV in a run without spin, and perhaps far less with spin. In the unrelaxed cell, electrons or holes crowd the bands, for which our own rough estimate has taken 0.83 eV off. Without such corrections, relaxing gains 8.92 eV.", "Relaxing moves the nearest atoms: 4 O by between 0.82 Å inwards and 0.15 Å outwards. That counts only the distance from the site, and the whole move is up to 1.87 Å. The distances that shorten by 0.4 Å or more, to under 3.6 Å, are 2 O–O from 2.69 to 1.34 Å, 2 Ba–O from 4.85 to 2.94 Å, 2 Ba–O from 4.49 to 2.96 Å, 1 Ba–O from 4.44 to 3.41 Å, 1 O–O from 2.72 to 2.02 Å, 1 O–O from 3.44 to 2.87 Å and 1 more, which may include new bonds. Further out, 2 Ba move by 0.8 Å.", "The crystal's gap in r²SCAN is 0.94 eV, and the vacancy leaves no level deep in it, and no free electrons or holes.", "A learned potential (PET-OMat) gave DFT its first guess. It also pushed the atoms around this vacancy to look for other minima, and the lowest that it reached in that way led DFT to the form that counts. Such a search can miss a still lower one. Seven further starting structures for DFT had a new bond between two of the vacancy's anions, or one anion moved into the empty site. Those gave no clearly lower form. Also relaxed: the same site from its first guess, 0.54 eV higher (its largest move is O's 1.82 Å and its shortest new contact is O–O at 1.39 Å); the same site from a starting structure with bonded anions, 1.00 eV higher (its largest move is O's 1.70 Å and its shortest new contact is O–O at 1.43 Å); the same site from a starting structure with an anion in the empty site, 1.07 eV higher (its largest move is O's 1.86 Å and its shortest new contact is O–O at 1.42 Å).", "The remaining notes are on the crystal's structure and ground state.", "At its size, the gap in r²SCAN is typically 20 to 40% too narrow, by our tests, and can be under half the real one."]}, "run_times": {"this_property": ["The learned potential PET-OMat, relaxations of a supercell with a vacancy (59 atoms, 1 defect position): 4.0 min on 16 vCPUs (AMD EPYC).", "r²SCAN relaxation in a fixed cell, 15 runs (8 k-points): from 26 s (60 atoms, 8 steps) to 3.5 min (59 atoms, spin-polarised, 17 steps) on 16 vCPUs, summing to 26 min.", "r²SCAN single point, 21 runs (59 atoms): from 16 s (8 k-points) to 1.8 min (36 k-points) on 16 vCPUs, summing to 18 min.", "r²SCAN single point, 2 runs (20 atoms): 22 s (24 k-points) and 71 s (108 k-points) on 4 vCPUs (Intel Xeon).", "Together these used 13 vCPU-hours.", "Its runs, timed or not, include those on the perfect crystal, but not any shared ones behind its element's energy."]}}